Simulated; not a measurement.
{"formula": "Ba2Rh4SnSb3", "space_group": "P-4m2", "property": "magnetic ground state among collinear orders", "method": {"name": "r²SCAN", "program": "dft", "known_error": "On metals with no moment on V to Ni or in an f shell in our tests, it told rightly whether a magnet has a net moment or is an antiferromagnet in 4 of 7, gave moments to 7 of 18 that have no magnetic order, and made weak magnets' moments several times too large. Its competing phases and elements may have used any of our builds. Put on one zero, their energies agreed within 0.13 meV per atom in nine of ten, but about one magnetic run in fifty ended in another state."}, "notes": ["The moments are spins alone, and a site's is that within a sphere whose radius is about 0.4 of its atom's shortest bond.", "A label such as Rh1 counts that element's sites, in the structure's order.", "The values with spin–orbit coupling rest on a further run, with no atom moved and the spins started along c. All the others leave it out.", "The magnetic orders were compared without spin–orbit coupling, which is strong on Rh, and can change which is lowest."], "caution": "Some of these results are doubtful; see the notes after them.", "structure": {"cell": {"a": 4.638, "c": 10.768}, "sites": [["Ba", "2g", 0, 0.5, 0.249], ["Rh", "1a", 0, 0, 0], ["Rh", "1b", 0.5, 0.5, 0], ["Rh", "2g", 0, 0.5, 0.6251], ["Sn", "1c", 0.5, 0.5, 0.5], ["Sb", "1d", 0, 0, 0.5], ["Sb", "2g", 0, 0.5, 0.8759]], "relaxed_in": "r²SCAN", "starting_structure": "a calculated one from the Alexandria database"}, "values": {"magnetic_order": "antiferromagnetic", "kind_of_order_is_decided_in_this_method": false, "net_moment_μB_per_formula_unit": 0.0, "site_moments_μB": {"Rh1": [0.35, -0.35], "Rh2": [0.34, -0.34]}, "with_spin_orbit": {"sizes_of_spin_moments_μB": {"Rh": {"from": 0.01, "to": 0.35}}}, "without_it_on_the_same_k_points": {"sizes_of_spin_moments_μB": {"Rh": {"from": 0.01, "to": 0.37}}}, "list_of_orders": [{"order": "the ground state's order (spins opposed in all of the Rh1–Rh1 pairs at 10.77 Å)", "energy_meV_per_magnetic_atom": -2.5}, {"order": "parallel spins", "energy_meV_per_magnetic_atom": 0}, {"order": "no moments", "energy_meV_per_magnetic_atom": 3.8}]}, "ground_state": {"method": "r²SCAN", "program": "dft", "energy_above_hull_meV_per_atom": 31}, "notes_on_the_results": {"notes": ["By their coarse meshes of k-points, the list's energies can be several meV off.", "The magnetic order is undecided, since the lowest states are too close to rank with confidence. One of them has a net moment of 0.7 μB per formula unit, and the values are for another. Spins are parallel out to 10.37 Å, and opposed in all of the Rh1–Rh1 pairs at 10.77 Å and in all of the Rh2–Rh2 pairs at 10.77 Å. The spins form alternating (001) layers, 10.8 Å apart. DFT often gives a metal weak moments that the real one lacks, so this one's may not be real.", "This is the lowest state found from 11 collinear starts. The list's distances and energies, per magnetic atom, are from rougher runs with fewer k-points, on the structure relaxed from parallel spins. With the full k-points, and relaxed only where that promised a gain, this state lies 1.1 meV per magnetic atom below parallel spins. Relaxing this order promised next to no gain, so its structure is the one to which the parallel start relaxed. The atoms that count as magnetic here are half of the Rh."]}}